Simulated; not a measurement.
{"formula": "CaCr2O4", "space_group": "Pnma", "property": "electric field gradients and quadrupole couplings", "method": {"name": "r²SCAN+U (U = 1 eV on Cr)", "program": "dft", "known_error": "In our tests on 74 crystals, none a known magnet or with a U, 83 quadrupole couplings lay typically 10% from the measured ones, but small ones can be far off, and in four salts with nearly degenerate d orbitals Fe's Mössbauer splittings were mostly 1.6 to 3 times too large."}, "notes": ["The gradients are for atoms at rest. Vzz is the tensor's principal value of largest size. A coupling is the size of eQVzz/h, for the isotope's tabulated quadrupole moment Q (Stone, IAEA, INDC(NDS)-0833, 2021). A site's number counts its element's sites in the structure's order.", "The gradients are those of the magnetic state, whose order, uneven filling of the orbitals or slight distortion can give a site a gradient or an asymmetry that the structure's symmetry forbids. Where it makes a site's atoms differ, the largest is given. An NQR line leaves out the hyperfine field of that order, which would split it.", "The remaining notes are on the crystal's structure and ground state.", "In our tests on oxides, the gap in r²SCAN with a U missed measured ones by 0.5 eV on average, and was about as often too wide as too narrow.", "r²SCAN+U can choose the wrong magnetic order, or give one to a crystal that really has none."], "caution": "Some of these results are doubtful; see the notes after them.", "values": {"sites": {"Ca": {"Vzz_1e21_V_per_m2": 1.43, "asymmetry": 0.95, "isotope": "43Ca", "quadrupole_coupling_size_MHz": 1.41, "highest_NQR_line_MHz": 0.273}, "Cr1": {"Vzz_1e21_V_per_m2": -1.49, "asymmetry": 0.05, "isotope": "53Cr", "quadrupole_coupling_size_MHz": 5.42, "highest_NQR_line_MHz": 2.71}, "Cr2": {"Vzz_1e21_V_per_m2": 0.5, "asymmetry": 0.6, "isotope": "53Cr", "quadrupole_coupling_size_MHz": 1.82, "highest_NQR_line_MHz": 0.961}, "O1": {"Vzz_1e21_V_per_m2": -2.08, "asymmetry": 0.53, "Vzz_axis": "at 52° to its shortest bond (to Cr)", "isotope": "17O", "quadrupole_coupling_size_MHz": 1.29, "highest_NQR_line_MHz": 0.368}, "O2": {"Vzz_1e21_V_per_m2": -3.56, "asymmetry": 0.49, "Vzz_axis": "at 80° to its shortest bond (to Cr)", "isotope": "17O", "quadrupole_coupling_size_MHz": 2.2, "highest_NQR_line_MHz": 0.633}, "O3": {"Vzz_1e21_V_per_m2": -2.43, "asymmetry": 0.2, "Vzz_axis": "at 48° to its shortest bond (to Cr)", "isotope": "17O", "quadrupole_coupling_size_MHz": 1.5, "highest_NQR_line_MHz": 0.447}, "O4": {"Vzz_1e21_V_per_m2": -4.6, "asymmetry": 0.65, "Vzz_axis": "at 85° to its shortest bond (to Cr)", "isotope": "17O", "quadrupole_coupling_size_MHz": 2.85, "highest_NQR_line_MHz": 0.798}}}, "structure": {"cell": {"a": 9.091, "b": 2.967, "c": 10.64}, "sites": [["Ca", "4c", 0.2404, 0.25, 0.1594], ["Cr", "4c", 0.0596, 0.25, 0.3871], ["Cr", "4c", 0.0836, 0.25, 0.8991], ["O", "4c", 0.0827, 0.25, 0.573], ["O", "4c", 0.2977, 0.25, 0.839], ["O", "4c", 0.3833, 0.25, 0.525], ["O", "4c", 0.4726, 0.25, 0.2852]], "relaxed_in": "r²SCAN+U (U = 1 eV on Cr)", "starting_structure": "a measured one from the Crystallography Open Database"}, "ground_state": {"method": "r²SCAN+U", "program": "dft", "energy_above_hull_meV_per_atom": 0, "magnetic_order": "antiferromagnetic"}, "notes_on_the_results": {"notes": ["By Löwdin's projections, O2's p orbital along the axis of Vzz holds 1.75 electrons, and the two across it 1.66 each on average; O3's p orbital along the axis of Vzz holds 1.71 electrons, and the two across it 1.67 each on average; O4's p orbital along the axis of Vzz holds 1.76 electrons, and the two across it 1.65 each on average. These counts move charge from anions to cations, so they compare only between sites with like neighbours, and to about 0.03 electron. In our tests an imbalance of under 0.2 electron followed the gradient poorly.", "Where the asymmetry is near 1, Vzz's sign and axis say little."]}, "run_times": {"this_property": ["r²SCAN+U single point with electric field gradients (56 atoms, 80 k-points, spin-polarised): 2.0 min on 16 vCPUs (AMD EPYC).", "r²SCAN+U single point (56 atoms, 80 k-points, spin-polarised): 2.9 min on 16 vCPUs (AMD EPYC).", "Together these used 78 vCPU-minutes."]}}